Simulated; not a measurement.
{"formula": "BaLu2O4", "space_group": "Pnma", "property": "point defect", "of": {"defect": "Ba vacancy"}, "method": {"name": "r²SCAN supercell at one k-point, searched from several starting structures in PBEsol, corrected for its size, and set against HSE06's band edges", "program": "VASP 6.6.1, with our DFT code for the band edges and the permittivity, and pydefect 0.10.1 for the correction"}, "notes": ["Charges from +2 to −2 were calculated, in a supercell of 84 atoms whose images lie 10.1 Å apart. There, at one mean-value k-point, away from Γ, VASP relaxed 38 defect structures with PBEsol, and then, with r²SCAN, the best at each charge that the defect held. A relaxation stops, often at its first step in the second functional, once it is predicted to gain under 4 meV more in the first or 8 meV in the second, and that gain is counted. One that runs out of steps may have up to 50 meV left. The size correction (after Kumagai and Oba) uses a static permittivity of 16.3 to 18.8 by axis.", "At a charge of 0 or above, the vacancy's holes can bond the anions around it in many ways. So further starting structures brought those anions together, or moved one towards the empty site. The most promising new structures, if any, were also relaxed in r²SCAN, and count where it finds them clearly lower. A still lower one isn't ruled out.", "Only the nearest neighbours are listed, so longer bonds may be left out.", "The remaining notes are on the crystal's structure and ground state.", "The gap in r²SCAN is typically 20 to 30% too narrow, by our tests."], "caution": "Some of these results are doubtful; see the notes after them.", "structure": {"cell": {"a": 10.299, "b": 3.379, "c": 11.93}, "sites": [["Ba", "4c", 0.2463, 0.25, 0.1499], ["Lu", "4c", 0.0724, 0.25, 0.3897], ["Lu", "4c", 0.0782, 0.25, 0.8921], ["O", "4c", 0.07, 0.25, 0.5738], ["O", "4c", 0.2908, 0.25, 0.8461], ["O", "4c", 0.3866, 0.25, 0.5179], ["O", "4c", 0.4804, 0.25, 0.2825]], "relaxed_in": "r²SCAN", "starting_structure": "a calculated one from the Materials Project"}, "values": {"stable_charges": null, "transition_levels": null, "formation_energy_with_fermi_level_at_valence_band_top_eV": null, "formation_energy_with_fermi_level_in_mid_gap_eV": null}, "ground_state": {"method": "r²SCAN", "program": "our DFT code", "energy_above_hull_meV_per_atom": 0, "magnetic_order": "none"}, "notes_on_the_results": {"notes": ["The band edges are HSE06's, by our DFT code, 4.7 eV apart. Aligned by the mean electrostatic potential, HSE06's valence-band top lies 0.92 eV below r²SCAN's, and its conduction-band bottom 0.28 eV above r²SCAN's, whose gap is 3.50 eV with the supercell's settings. Unless it is said below, a deep level stays put while those edges move, so its depth changes by that edge's shift.", "The defect's levels aren't settled, since r²SCAN puts Lu's 4f levels so high that they make much of the valence-band top, and would take a hole that belongs elsewhere.", "What follows is what came out all the same, and none of it is settled. As the Fermi level rises through the gap, the defect's charge goes from +2 to 0, then −1, then −2. (+2/0) isn't settled: at a charge of +1, its electron might trap itself in so polar a crystal, and no distortion that would trap it was calculated. Whatever that state's energy, the charges +2 and 0 cross 0.21 eV above the valence-band top and 4.48 eV below the conduction-band bottom. The charge of 0 may not be stable at all, since the state at a charge of +1 may lie lower. (0/−1) isn't settled: it comes out 0.40 eV above the valence-band top and 4.29 eV below the conduction-band bottom, but would move towards the trapped hole's level by as much as that one is too deep. The crossing (0/−2) doesn't depend on that, and lies 0.55 eV above the valence-band top. (−1/−2) lies 0.71 eV above the valence-band top and 3.99 eV below the conduction-band bottom: its hole traps itself on a pair of O that were 2.82 Å apart. That comes from the closed shell's own orbital, counted from the band edge, which avoids the self-interaction that spreads such a carrier. This level moves with that edge, so HSE06's shift is no part of its depth.", "At a charge of −2, its 8 nearest O (at first 2.68 to 2.91 Å away) move about 0.1 Å outwards. At a charge of 0, one O atom nearby moves 1.7 Å, and then has 1 O at 1.53 Å. At a charge of +2, one O atom nearby moves 2.1 Å, and then has 1 O at 1.51 Å, while one other O atom moves 1.2 Å, and 4 atoms have between them formed 2 O–O bonds of 1.52 Å. At a charge of −1 the defect has the trapped hole. It is shared by two O, which close from 2.82 to 2.58 Å and hold 41% and 26% of its orbital.", "Formation energy, not settled: −0.09 eV with the Fermi level in mid-gap (3.08 eV at the valence-band top and −4.78 eV at the conduction-band bottom), under the conditions of growth that favour the defect most, with a chemical potential, counted from the element at 0 K, of −4.63 eV for Ba, in equilibrium with O₂ gas at 1000 K and 1 bar and solid Lu₂O₃ from the Materials Project. Under the conditions that favour it least, it costs 4.63 eV more. Where the energy is below zero, the defect would form until it had moved the Fermi level.", "At a charge of −1 the defect can capture an electron from the conduction-band bottom, which frees 3.99 eV. Its luminescence isn't settled, since its levels aren't, so these numbers are only for information. The atoms then move, by 2.7 amu^½ Å in mass-weighted distance, and give 0.87 eV to phonons, so the emission peaks at 3.11 eV. Of that relaxation, 0.30 eV is the correction for the cell's size, mostly for the ions' polarisation beyond it. The motion and its forces are only those within the cell. By the forces that set off that motion, the phonons' mean energy is 50 meV, and so the Huang–Rhys factor is 17. That makes the band 0.49 eV wide at half its height in the cold, and 0.57 eV at 300 K. The two states' parabolas cross 2.8 eV up, which is the classical barrier to capture without light. Any error in HSE06's gap passes into these energies.", "These further numbers aren't settled. With a calculated band mass of 0.57 free-electron masses, a hydrogen-like model would bind the electron at a charge of +1 by roughly 0.1 eV.", "The remaining notes are on the crystal's structure and ground state.", "Learned potentials relaxed some other structures of this formula and put them higher, and DFT didn't calculate them, so one may still be lower."], "on_the_method": {"known_error": "This sort of defect wasn't checked systematically, but donors' levels deeper than 0.1 eV were 0.4 eV from measured ones on average, and anion vacancies' 0.6 eV; formation energies were 0.5 eV off for Schottky and Frenkel pairs, nearly all in halides, and a like calculation of neutral oxygen vacancies was 0.8 eV off."}}, "run_times": {"this_property": ["Our DFT code, r²SCAN single point (28 atoms, 24 k-points): 40 s on 4 vCPUs (Intel Xeon Platinum 8259CL).", "Our DFT code, HSE06 single point with band energies (28 atoms, 12 k-points, bands at 3 k-points): 2.3 min on 16 vCPUs (AMD EPYC).", "Our DFT code, r²SCAN single point with band energies (28 atoms, 48 k-points, bands at 4 k-points): 24 s on 4 vCPUs (AMD EPYC 9R45).", "Our DFT code, r²SCAN DFPT Γ-point phonons, permittivity and Born charges with their ground state (28 atoms, 24 k-points, further k-points of its own for the field's response): 7 s on one H100 GPU.", "pydefect, finite-size charge corrections, 32 runs: 2 to 9 s each on 4 vCPUs, summing to 91 s.", "Its runs, timed or not, include those on the perfect crystal, and any on an element, but not those behind its hull of competing phases."]}}